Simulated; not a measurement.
{"material": "amorphous Ni₇₀W₃₀", "family": "amorphous metals", "design": {"base": "Ni", "second": "W", "second_percent": 30, "third": null, "third_percent": 0, "fourth": null, "fourth_percent": 0}, "nominal_atomic_percent": {"Ni": 70.0, "W": 30.0}, "method": "The learned potential PET-MAD-S 1.6 cooled 6 melts of about 100 atoms (starting temperature 2100 to 2200 K) at 16 to 150 K/ps, with its pressure corrected to DFT's, to 45% of their starting temperature, and then to 300 K in a few ps. r²SCAN then relaxed each glass's atoms and volume at 0 K. So fast a quench leaves more disorder than a real glass has, and the composition may really crystallise or unmix. VASP then calculated the cells in r²SCAN at one k-point, without spin. A cell counts as relaxed if no force is over 0.15 eV/Å. For the moduli, our DFT code relaxed the atoms of each cell further, to a tolerance of 0.01 eV/Å, in r²SCAN at one k-point, at VASP's volume and with spin treated as in VASP. In the cells that gave moduli, no atom moved by more than 0.08 Å. Our DFT code then relaxed the atoms again under each of six strains, at ±1%. A cell gives no moduli if an atom then moves by over 0.15 Å. The cells that stay elastic may be stiffer than the others. A standard error from two or three cells can be far too small. One k-point is coarse for a metal, so a finer mesh could move the moduli either way. The moduli are Voigt's averages, an upper bound. Neighbours are counted within the mean of their solid-angle shells, and their means are over the atoms. The mean bond length averages each kind of bond's median. In the list of neighbours alone, the pairs of W with any metal are instead counted up to the first minimum in each pair's radial distribution function, pooled over our metallic glasses: 3.42 Å for Ni–W and 3.74 Å for W–W. Those minima are broad, and cutoffs that were 0.1 Å shorter would lower the count around W by 2%. The longest of those pairs needn't touch. The solid-angle shells leave out a large atom's furthest neighbours, so the mean coordination number is under this list's average of 12.9, and the mean bond length is shorter than it would be over this list's pairs. Counts up to those minima weren't in the check against measurements. The formation energy is from the elements' crystals and molecules, whose runs had their own cutoff and k-meshes, with no correction.", "check_against_measurements": {"summary": "Against measurements on amorphous metals, this method's mean error, and its root-mean-square error in a change, were: density 3% high and 9% (31 cases); Young's modulus 9% low and 17% (58 cases, and 2 with no value). Over amorphous materials of all sorts, they were 1% high and 2% for 50 bond lengths, and 1% high and 13% for 53 coordination numbers. No formation energy or thermal conductivity was compared. Magnetisations were compared almost only for alloys rich in Fe, Co and Ni. The spins start parallel, so a dilute alloy can keep a moment here and really be no ferromagnet, as Co₄₅Y₅₅ did, with 0.12 T. Moduli for which DFT relaxed the atoms under strain, as here, weren't compared with measurements. In those that were, a learned potential proposed how the atoms shift, which relaxes them less fully, and so gives stiffer values. So this record's method is probably further below measured moduli, on average, than that comparison shows.", "properties": {"density": {"bar": "missed, with an error in a change of 9%, against a bar of 5.5% and 80% for predicting no change", "least_change_taken_as_resolved": "10%"}, "Young's modulus": {"bar": "unchecked", "least_change_taken_as_resolved": "22%"}}}, "density_g_per_cm3": {"mean": 13.133, "standard_error": 0.013, "cells": 6}, "youngs_modulus_gpa": {"mean": 162.69, "standard_error": 6.299, "cells": 3}, "mean_coordination": {"mean": 12.29, "standard_error": 0.034, "cells": 6}, "mean_bond_length_angstrom": {"mean": 2.574, "standard_error": 0.002, "cells": 6}, "formation_energy_ev_per_atom": {"mean": 0.134, "standard_error": 0.005, "cells": 6}, "reuss_lower_bound_on_youngs_modulus_gpa": 150.984, "neighbours": {"Ni": {"Ni": {"number": 7.638, "median_distance_angstrom": 2.498}, "W": {"number": 4.519, "median_distance_angstrom": 2.613}}, "W": {"Ni": {"number": 10.544, "median_distance_angstrom": 2.613}, "W": {"number": 4.044, "median_distance_angstrom": 2.925}}}, "notes_on_the_results": {"remarks": ["3 of the 6 melts showed Bragg peaks at first, and ended amorphous only when cooled again, faster.", "Cell 1 gave no elastic constants. An atom moved by over 0.15 Å under a strain of 1%, which doesn't count as elastic.", "Cell 2 gave no elastic constants. An atom moved by over 0.15 Å under a strain of 1%, which doesn't count as elastic.", "Cell 6 gave no elastic constants. An atom moved by over 0.15 Å under a strain of 1%, which doesn't count as elastic."]}, "run_times": ["tight r²SCAN relaxation in our DFT code, 6 runs (100 atoms): 30 to 57 s each on 16 vCPUs (AMD EPYC).", "r²SCAN relaxations in our DFT code at a strain of each sign, 27 runs (100 atoms): 48 to 221 s each on 16 vCPUs (AMD EPYC)."]}